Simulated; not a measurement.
{"formula": "SrMg14VO16", "space_group": "Pmmm", "property": "magnetic ground state among collinear orders", "method": {"name": "r²SCAN+U (U = 1 eV on V)", "program": "dft", "known_error": "On oxides and halides with a U in our tests, it told rightly whether a magnet has a net moment or is an antiferromagnet in 158 of 184, missed measured ordered moments by 0.3 μB on average, and gave an order to 10 of 11 that really have none. Its competing phases and elements may have used any of our builds. Put on one zero, their energies agreed within 0.13 meV per atom in nine of ten, but about one magnetic run in fifty ended in another state."}, "notes": ["The moments are spins alone, and a site's is that within a sphere whose radius is about 0.4 of its atom's shortest bond.", "In our tests on oxides, the gap in r²SCAN with a U missed measured ones by 0.5 eV on average, and was about as often too wide as too narrow."], "caution": "Some of these results are doubtful; see the notes after them.", "structure": {"cell": {"a": 4.341, "b": 8.545, "c": 8.62}, "sites": [["Sr", "1a", 0, 0, 0], ["Mg", "1e", 0, 0.5, 0], ["Mg", "1g", 0, 0.5, 0.5], ["Mg", "2o", 0.5, 0.2595, 0], ["Mg", "2p", 0.5, 0.2517, 0.5], ["Mg", "2s", 0.5, 0, 0.2583], ["Mg", "2t", 0.5, 0.5, 0.2514], ["Mg", "4u", 0, 0.2556, 0.255], ["V", "1c", 0, 0, 0.5], ["O", "1b", 0.5, 0, 0], ["O", "1d", 0.5, 0, 0.5], ["O", "1f", 0.5, 0.5, 0], ["O", "1h", 0.5, 0.5, 0.5], ["O", "2m", 0, 0.2725, 0], ["O", "2n", 0, 0.2569, 0.5], ["O", "2q", 0, 0, 0.2655], ["O", "2r", 0, 0.5, 0.2548], ["O", "4v", 0.5, 0.25, 0.2507]], "relaxed_in": "r²SCAN+U (U = 1 eV on V)", "starting_structure": "a calculated one from the Materials Project"}, "values": {"magnetic_order": "antiferromagnetic", "kind_of_order_is_decided_in_this_method": true, "net_moment_μB_per_formula_unit": 0.0, "site_moments_μB": {"V": [2.11, -2.11]}, "list_of_orders": [{"order": "the ground state's order (spins opposed in all of the V–V pairs at 4.34 Å, all at 8.55 Å and all at 8.62 Å)", "energy_meV_per_magnetic_atom": -29}, {"order": "spins opposed in all of the V–V pairs at 4.34 Å, none at 8.55 Å and all at 8.62 Å", "energy_meV_per_magnetic_atom": -29}, {"order": "spins opposed in all of the V–V pairs at 4.34 Å, all at 8.55 Å and none at 8.62 Å", "energy_meV_per_magnetic_atom": -29}, {"order": "spins opposed in all of the V–V pairs at 4.34 Å, none at 8.55 Å and none at 8.62 Å", "energy_meV_per_magnetic_atom": -29}, {"order": "parallel spins", "energy_meV_per_magnetic_atom": 0}]}, "ground_state": {"method": "r²SCAN+U", "program": "dft", "energy_above_hull_meV_per_atom": 112}, "notes_on_the_results": {"notes": ["By their coarse meshes of k-points, the list's energies can be several meV off.", "The lowest calculated mixture of competing phases rests on the fitted energy of V, with which that metal's compounds are usually off by 0.1 eV for each of its atoms, and seldom by over 0.3. Alloys and other metal-rich compounds of V are left out in r²SCAN+U, and one of them might lower the mixture.", "Spins are opposed in all of the V–V pairs at 4.34 Å. The spins form alternating (111) layers, 3.5 Å apart. The pairs that O bridges at over 140° are V–O–V at 4.34 Å (180°), all opposed.", "This is the lowest state found from nine collinear starts. The list's distances and energies, per V, are from rougher runs with fewer k-points, on the structure relaxed from parallel spins. With the full k-points, and relaxed only where that promised a gain, this state lies 29 meV per V below parallel spins. Relaxing this order promised next to no gain, so its structure is the one to which the parallel start relaxed. The list leaves out further states, from −0.3 up."]}}